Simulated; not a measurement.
{"material": "amorphous SiO₂/largely crystalline HfO₂ with an oxide layer of Po", "family": "dipole layers between amorphous silica and largely crystalline hafnia", "design": {"dopant": "Po", "codopant": null, "share": 50}, "added_cations_1e14_per_cm2": {"Po": 7.26}, "method": "Learned potentials made this structure. NEP89 quenched the two films, and PET-MAD relaxed them, and then, with every mass set to 25 u, melted the middle of the stack at 5000 K, held it at 3200 K for 4.5 ps, cooled it to 1400 K in 9 ps and then to 100 K, and relaxed it. r²SCAN at 500 eV (PAW, Γ point, dipole correction) then relaxed it for up to 12 steps, towards 0.12 eV/Å. Atoms tagged 0 stayed where the potentials put them, and those tagged 2 moved as one body. The undoped stacks' and crystalline oxides' values were calculated beforehand in the DFT code, with the same PAW files. A threshold shift is the vacuum step of a blank, which is the same stack with a layer of HfO₂, less this stack's.", "check_against_measurements": "This method missed its check: for six elements, differences between mean shifts were 0.32 V off, where 0.25 was allowed and predicting no change gives 0.44. That supports a large change's direction, and not its size. The other quantities are unchecked. No measured shift was compared for Po.", "limits": "There is no silicon channel, gate metal or fixed charge, and the layer was put at the interface by hand. The potentials have no explicit long-range electrostatics. PET-MAD's energies favour large dipoles more than r²SCAN's do, so it probably exaggerates differences between layers. The slab's free faces can set its gap. The melt's height is fixed by an assumed volume for each oxide, which the added thickness mostly repeats.", "note": "This is one small glass. Its step scatters from glass to glass by 0.6 to 1.2 V, depending on the layer, so only the mean of many is a prediction. A state's shares are as the DFT code divides it among the atoms, and another division would give other shares.", "zero_of_the_shifts": "The blank only adds HfO₂ to HfO₂, which should shift nothing, yet its vacuum step lies 0.26 ± 0.05 V from that of the stack with no layer, for an unknown cause. So the zero of these shifts is unsure by about that much, and those from the blank were mostly more negative than the measured ones.", "threshold_shift_of_all_cells_V": {"mean": -0.785, "standard_error": 0.059, "cells": 126, "mean_from_the_stack_with_no_layer": -0.517}, "r2SCAN": {"vacuum_step_hafnia_less_silica_eV": -1.058, "slab_gap_eV": 3.285, "highest_filled_state_shares": {"O": 0.95, "Si": 0.0, "Hf": 0.04, "Po": 0.0}, "lowest_empty_state_shares": {"O": 0.49, "Si": 0.0, "Hf": 0.07, "Po": 0.43}, "threshold_shift_V": -0.618, "largest_force_left_eV_per_angstrom": 0.39, "dopants": {"Po": {"effective_coordination_number": 3.89, "oxygen_bond_angstrom": 2.098, "share_of_its_oxygens_on_Si": 0.16, "share_of_its_oxygens_on_Hf": 0.64}}, "Si_O_Si_bridges": 46, "oxygens_on_one_Si": 5, "O_O_bonds": 0}, "structure_from_the_learned_potentials": {"cell_angstrom": [10.5, 10.5, 30.0], "elements": "O O O O Si O O Si Si Si O O Si O O O O Si Si O O O O O Si Si O Si O O O O O Si Si Si O Si Si Si Si O O O O O O Si O O O O O O O O O O Si Si Si O O Si O O Si O O O Si O O O Hf O O Hf O O O Hf O O Hf O Hf Hf O O O O Hf Hf Hf O O O Hf Hf O O O O O O O Hf Hf Hf Hf O O Hf Hf O O O O Hf O O Hf Hf O Hf O Hf O O O Hf O O O O O O Hf O O O O O Po Po Po O Po O Po O O O O O Po O O O O Po Po O O O O O", "tags": "010010111110011101101110100110101000000001110010011010100001000001101110212112121222212221121112211222222211111112221111121121121212121222221211111111111111111111111111", "positions_angstrom": [[6.782, 2.084, 7.644], [8.897, 8.388, 10.84], [2.41, 1.189, 8.441], [6.141, 0.869, 5.404], [0.603, 6.419, 13.811], [6.708, 7.78, 6.673], [5.227, 4.962, 12.074], [0.179, 0.79, 11.64], [10.446, 5.592, 9.896], [3.643, 7.554, 13.686], [2.739, 3.858, 12.382], [4.824, 8.987, 5.525], [7.979, 6.825, 7.091], [9.769, 0.52, 13.064], [4.581, 6.232, 9.916], [0.594, 7.035, 10.403], [10.348, 5.186, 8.326], [2.561, 0.371, 9.852], [8.166, 7.187, 10.03], [9.706, 1.882, 8.047], [1.604, 1.143, 10.882], [2.016, 9.317, 20.024], [8.872, 5.752, 10.331], [5.014, 4.557, 7.841], [5.269, 0.924, 11.306], [10.426, 5.354, 6.711], [1.465, 5.712, 6.259], [1.106, 3.869, 12.181], [2.194, 9.35, 9.424], [2.702, 5.34, 8.536], [0.715, 4.439, 10.716], [10.083, 3.88, 6.154], [0.342, 2.459, 12.417], [9.359, 0.531, 8.881], [7.016, 2.098, 6.031], [4.957, 0.007, 6.132], [5.346, 5.989, 5.583], [6.513, 0.741, 8.501], [1.21, 9.049, 8.164], [5.143, 7.518, 6.192], [9.977, 2.309, 6.5], [6.725, 7.074, 10.81], [0.557, 9.575, 11.635], [0.534, 4.86, 13.356], [9.336, 6.486, 6.215], [7.905, 10.429, 8.52], [7.696, 3.801, 15.668], [2.366, 6.455, 7.41], [0.948, 1.643, 6.165], [3.442, 9.114, 14.133], [6.231, 1.203, 10.024], [7.331, 5.355, 7.28], [10.217, 7.356, 12.833], [8.602, 1.874, 5.691], [4.044, 3.63, 10.118], [1.222, 7.476, 7.955], [6.362, 3.542, 5.631], [3.753, 7.246, 7.056], [2.174, 0.802, 6.845], [5.308, 6.453, 11.328], [5.979, 4.816, 6.561], [10.334, 9.829, 8.44], [5.356, 10.391, 7.73], [4.13, 4.898, 9.158], [1.809, 9.721, 6.817], [5.146, 8.96, 16.776], [4.211, 3.688, 11.733], [3.577, 0.885, 6.025], [9.521, 0.9, 10.455], [7.621, 6.477, 14.602], [10.418, 8.137, 11.418], [8.545, 7.534, 8.41], [7.638, 5.577, 22.769], [0.992, 3.964, 18.936], [2.386, 6.696, 23.066], [2.384, 2.028, 21.002], [9.302, 4.053, 20.264], [9.388, 1.444, 23.067], [9.292, 1.651, 20.94], [7.636, 8.103, 22.577], [0.771, 1.198, 15.274], [4.136, 4.112, 24.166], [4.128, 2.856, 22.583], [5.886, 8.068, 24.529], [2.386, 1.447, 23.067], [9.184, 9.117, 14.954], [5.888, 6.694, 23.061], [4.135, 9.361, 24.164], [2.389, 5.262, 24.596], [0.616, 1.176, 19.049], [7.863, 9.127, 18.117], [0.633, 8.102, 22.58], [7.131, 2.455, 17.071], [9.393, 0.138, 18.468], [4.256, 2.755, 20.453], [5.889, 5.26, 24.589], [0.634, 2.853, 22.585], [5.818, 1.574, 20.887], [5.938, 5.507, 19.24], [5.887, 1.445, 23.066], [9.387, 2.817, 24.537], [2.384, 8.069, 24.535], [5.886, 0.009, 24.592], [2.387, 0.011, 24.593], [4.136, 0.33, 22.774], [7.636, 2.853, 22.582], [8.95, 1.585, 16.767], [0.679, 7.895, 20.457], [4.141, 8.192, 20.412], [0.519, 2.648, 20.423], [6.08, 10.052, 18.425], [2.468, 6.971, 20.966], [4.474, 6.821, 14.858], [0.636, 9.358, 24.164], [7.637, 9.357, 24.162], [9.387, 0.007, 24.594], [6.194, 9.196, 20.281], [3.581, 1.736, 18.761], [5.844, 6.803, 20.901], [7.882, 8.052, 20.28], [9.567, 9.287, 20.015], [7.637, 0.328, 22.775], [3.961, 7.138, 16.861], [7.526, 2.738, 20.411], [9.386, 8.066, 24.532], [2.37, 0.104, 18.51], [5.922, 5.949, 16.959], [7.638, 4.111, 24.162], [7.782, 6.422, 19.053], [9.386, 5.26, 24.591], [0.415, 9.812, 17.389], [0.637, 4.109, 24.169], [7.185, 3.766, 18.582], [5.885, 2.82, 24.534], [9.416, 6.931, 21.059], [0.637, 0.326, 22.774], [0.639, 5.575, 22.775], [2.385, 2.82, 24.539], [9.388, 6.694, 23.062], [4.128, 8.105, 22.58], [7.55, 1.189, 18.893], [4.136, 5.579, 22.774], [10.493, 6.603, 15.314], [0.308, 6.754, 18.819], [7.803, 9.822, 13.26], [9.571, 2.014, 14.609], [3.246, 3.501, 17.247], [5.922, 4.097, 20.716], [4.967, 10.304, 15.222], [2.144, 6.919, 13.625], [1.351, 9.612, 15.546], [7.654, 1.035, 14.371], [5.904, 10.454, 12.41], [6.518, 9.047, 14.669], [4.174, 4.206, 18.942], [4.484, 7.447, 12.293], [8.675, 7.495, 15.983], [2.854, 0.236, 16.452], [4.158, 9.724, 19.033], [2.964, 5.397, 16.684], [5.138, 3.352, 16.346], [6.122, 5.044, 15.157], [9.748, 5.097, 18.547], [5.889, 0.898, 16.901], [4.455, 6.985, 18.825], [2.359, 8.202, 16.762], [4.913, 2.301, 12.137], [3.977, 0.284, 10.597]]}, "structure_after_r2SCAN": {"cell_angstrom": [10.5, 10.5, 30.0], "elements": "O O O O Si O O Si Si Si O O Si O O O O Si Si O O O O O Si Si O Si O O O O O Si Si Si O Si Si Si Si O O O O O O Si O O O O O O O O O O Si Si Si O O Si O O Si O O O Si O O O Hf O O Hf O O O Hf O O Hf O Hf Hf O O O O Hf Hf Hf O O O Hf Hf O O O O O O O Hf Hf Hf Hf O O Hf Hf O O O O Hf O O Hf Hf O Hf O Hf O O O Hf O O O O O O Hf O O O O O Po Po Po O Po O Po O O O O O Po O O O O Po Po O O O O O", "tags": "010010111110011101101110100110101000000001110010011010100001000001101110212112121222212221121112211222222211111112221111121121121212121222221211111111111111111111111111", "positions_angstrom": [[6.782, 2.084, 7.644], [8.969, 8.309, 10.872], [2.41, 1.189, 8.441], [6.141, 0.869, 5.404], [0.735, 6.279, 13.764], [6.708, 7.78, 6.673], [5.258, 4.905, 12.054], [0.181, 0.714, 11.63], [10.486, 5.522, 9.903], [3.768, 7.327, 13.718], [2.761, 3.758, 12.366], [4.824, 8.987, 5.525], [7.979, 6.825, 7.091], [9.655, 0.428, 12.981], [4.591, 6.218, 9.934], [0.66, 6.947, 10.421], [10.348, 5.186, 8.326], [2.582, 0.349, 9.838], [8.221, 7.142, 10.022], [9.706, 1.882, 8.047], [1.596, 1.089, 10.852], [2.227, 8.632, 19.957], [8.917, 5.707, 10.338], [5.014, 4.557, 7.841], [5.309, 0.895, 11.296], [10.426, 5.354, 6.711], [1.465, 5.712, 6.259], [1.128, 3.738, 12.161], [2.222, 9.329, 9.407], [2.702, 5.34, 8.536], [0.72, 4.327, 10.704], [10.083, 3.88, 6.154], [0.398, 2.326, 12.446], [9.359, 0.531, 8.881], [7.016, 2.098, 6.031], [4.957, 0.007, 6.132], [5.346, 5.989, 5.583], [6.513, 0.741, 8.501], [1.21, 9.049, 8.164], [5.143, 7.518, 6.192], [9.977, 2.309, 6.5], [6.781, 7.013, 10.796], [0.615, 9.512, 11.655], [0.546, 4.729, 13.333], [9.336, 6.486, 6.215], [7.905, 10.429, 8.52], [7.885, 3.52, 15.659], [2.366, 6.455, 7.41], [0.948, 1.643, 6.165], [3.485, 8.821, 14.297], [6.235, 1.222, 10.011], [7.331, 5.355, 7.28], [10.352, 7.281, 12.854], [8.602, 1.874, 5.691], [4.046, 3.617, 10.104], [1.222, 7.476, 7.955], [6.362, 3.542, 5.631], [3.753, 7.246, 7.056], [2.174, 0.802, 6.845], [5.372, 6.398, 11.318], [5.979, 4.816, 6.561], [10.334, 9.829, 8.44], [5.356, 10.391, 7.73], [4.13, 4.898, 9.158], [1.809, 9.721, 6.817], [5.266, 8.589, 16.851], [4.237, 3.639, 11.712], [3.577, 0.885, 6.025], [9.522, 0.861, 10.454], [7.811, 6.248, 14.805], [10.497, 8.064, 11.432], [8.545, 7.534, 8.41], [7.865, 4.86, 22.639], [1.209, 3.392, 18.885], [2.613, 5.979, 22.936], [2.621, 1.315, 20.859], [9.493, 3.406, 20.178], [9.615, 0.728, 22.937], [9.549, 0.924, 20.691], [7.863, 7.386, 22.447], [0.884, 0.722, 15.085], [4.363, 3.396, 24.036], [4.355, 2.139, 22.453], [6.114, 7.352, 24.399], [2.613, 0.731, 22.937], [9.162, 8.893, 14.949], [6.115, 5.978, 22.931], [4.363, 8.645, 24.034], [2.616, 4.545, 24.466], [0.923, 0.556, 18.918], [7.995, 8.601, 18.227], [0.86, 7.386, 22.45], [7.327, 1.991, 16.913], [9.591, -0.396, 18.73], [4.48, 2.146, 20.328], [6.117, 4.544, 24.46], [0.862, 2.137, 22.455], [6.023, 0.915, 20.696], [6.107, 4.936, 19.136], [6.114, 0.728, 22.936], [9.614, 2.101, 24.408], [2.611, 7.353, 24.405], [6.114, -0.708, 24.462], [2.615, -0.706, 24.464], [4.363, -0.386, 22.644], [7.863, 2.136, 22.452], [9.22, 1.351, 16.749], [0.914, 7.186, 20.334], [4.317, 7.627, 20.375], [0.783, 2.02, 20.299], [6.297, 9.647, 18.569], [2.679, 6.266, 20.846], [4.55, 6.507, 14.863], [0.863, 8.641, 24.034], [7.864, 8.641, 24.033], [9.614, -0.709, 24.464], [6.405, 8.553, 20.318], [3.821, 1.233, 18.61], [6.091, 6.149, 20.794], [8.063, 7.388, 20.21], [9.785, 8.627, 20.069], [7.864, -0.389, 22.646], [4.045, 6.748, 16.878], [7.736, 2.184, 20.301], [9.613, 7.35, 24.402], [2.676, -0.494, 18.49], [5.988, 5.523, 16.958], [7.865, 3.394, 24.032], [7.996, 5.799, 18.908], [9.613, 4.544, 24.462], [0.144, 9.182, 17.261], [0.864, 3.393, 24.039], [7.331, 3.214, 18.477], [6.113, 2.104, 24.404], [9.641, 6.199, 20.912], [0.864, -0.39, 22.644], [0.866, 4.858, 22.646], [2.612, 2.103, 24.409], [9.616, 5.977, 22.932], [4.355, 7.388, 22.45], [7.789, 0.681, 18.82], [4.363, 4.862, 22.645], [10.768, 6.528, 15.31], [0.463, 6.178, 18.625], [7.77, 9.684, 13.303], [9.7, 1.73, 14.67], [3.453, 3.061, 17.161], [6.133, 3.469, 20.626], [4.992, 9.99, 15.388], [2.293, 6.671, 13.516], [1.385, 9.258, 15.619], [7.714, 0.841, 14.565], [5.997, 10.422, 12.358], [6.436, 8.794, 14.56], [4.358, 3.695, 18.873], [4.623, 7.393, 12.336], [8.95, 7.312, 16.102], [2.855, -0.02, 16.467], [4.407, 9.32, 19.229], [3.083, 4.994, 16.691], [5.295, 2.938, 16.18], [6.36, 4.764, 15.147], [9.915, 4.494, 18.497], [6.05, 0.467, 16.988], [4.632, 6.484, 18.789], [2.577, 8.083, 17.158], [4.961, 2.27, 12.129], [3.992, 0.277, 10.606]]}, "run_times": ["melt and quench of 2 cells with the learned potential PET-MAD, 64 runs (168 atoms): 2,073 to 5,626 s each on 4 vCPUs (AMD EPYC, Intel Xeon).", "r²SCAN relaxation, 128 runs (168 atoms): 518 to 2,267 s each on 16 vCPUs (AMD EPYC, Intel Xeon).", "HSE06 single point, 4 runs (168 atoms): 678 to 897 s each on 16 vCPUs (AMD EPYC)."]}